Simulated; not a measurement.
{"formula": "ZrCrSi2", "space_group": "Pbam", "property": "vacancy", "of": {"defect": "Zr vacancy", "site": ["Zr", "8i", 0.1723, 0.453, 0.2465], "charge": 0}, "method": {"name": "r²SCAN supercell, relaxed in a fixed cell", "program": "dft", "known_error": "In 25 pure metals the vacancy's energy was 0.3 eV from the measured one on average and up to 1.1 eV off; no alloy or metallic compound was checked, and of magnetic compounds only two oxides, whose O vacancies were 0.3 and 0.9 eV too high."}, "notes": ["It is in an antiferromagnetic supercell of 192 atoms that repeats every 15.7 Å.", "In the compound the chemical potential of Zr is at most its element's, and wherever it is lower, the vacancy costs less by as much.", "An element's sites are numbered in the order in which the structure lists them.", "The remaining notes are on the crystal's structure and ground state.", "r²SCAN puts the magnetic metals Cr, Fe and Co too low in energy beside many of their compounds, so one that has been made can seem unstable, most of all where that element is among its competing phases.", "A non-collinear magnetic order, of which none was calculated, may be lower.", "r²SCAN can give a metal moments that are too large, or that the real one lacks, and can choose the wrong order."], "caution": "The crystal's structure or ground state is in some doubt; see the notes after the results.", "structure": {"cell": {"a": 9.216, "b": 9.92, "c": 7.947}, "sites": [["Zr", "4g", 0.1695, 0.181, 0], ["Zr", "8i", 0.1723, 0.453, 0.2465], ["Cr", "4e", 0, 0, 0.2464], ["Cr", "8i", 0.0797, 0.7523, 0.25], ["Si", "4g", 0.0373, 0.617, 0], ["Si", "4g", 0.128, 0.8973, 0], ["Si", "4h", 0.0364, 0.6191, 0.5], ["Si", "4h", 0.1171, 0.9011, 0.5], ["Si", "8i", 0.1712, 0.1819, 0.3514]], "relaxed_in": "r²SCAN", "starting_structure": "a calculated one from the Materials Project"}, "values": {"formation_energy_with_its_atom_put_in_its_element_eV": 3.81, "the_same_with_no_atom_moved_eV": 4.03, "element_as": "ω-Zr (space group P6/mmm, lower in r²SCAN than its usual form)", "change_of_net_moment_muB": 0.6}, "ground_state": {"method": "r²SCAN", "program": "dft", "energy_above_hull_meV_per_atom": 37, "magnetic_order": "antiferromagnetic"}, "notes_on_the_results": {"notes": ["Of the sites that DFT relaxed, the cheapest is Zr2.", "Relaxing moves the nearest atoms: 8 Si by 0.08 Å inwards on average; 4 Cr by 0.02 Å inwards on average.", "A learned potential (PET-OMat) gave DFT its first guesses, and found no other low minimum by pushing the atoms around this vacancy. Also relaxed: Zr1, 0.01 eV higher (its largest move is Si's 0.10 Å); another Zr1, 0.06 eV higher (its largest move is Si's 0.10 Å); another Zr2, 0.11 eV higher (its largest move is Si's 0.20 Å).", "The remaining notes are on the crystal's structure and ground state.", "In its magnetic order, a distortion shifts atoms by up to 0.02 Å, which is averaged out in the structure that is given."]}, "run_times": {"this_property": ["Choice of a supercell: 2 s on 16 vCPUs (AMD EPYC).", "The learned potential PET-OMat, relaxations of a supercell with a vacancy (191 atoms, 4 defect positions): 78 s on 16 vCPUs (AMD EPYC).", "r²SCAN relaxation in a fixed cell, 5 runs (9 k-points, spin-polarised): from 7.2 min to 13 min (both of those: 191 atoms, 5 steps) on 16 vCPUs (AMD EPYC), summing to 49 min.", "r²SCAN single point, 6 runs (spin-polarised): from 42 s (96 atoms, 18 k-points) to 7.4 min (191 atoms, 9 k-points) on 16 vCPUs (AMD EPYC), summing to 28 min.", "r²SCAN single point, 4 runs (191 atoms, 60 k-points, spin-polarised): 20 to 30 min each on 32 vCPUs (Intel Xeon), summing to 1.8 h.", "Together these used 77 vCPU-hours.", "Its runs, timed or not, include those on the perfect crystal, but not any shared ones behind its element's energy."]}}